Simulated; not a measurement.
{"material": "amorphous Hf₇₁Al₁₆Ta₈Zr₅ oxide", "nominal_atomic_percent": {"Al": 5.41, "Hf": 23.99, "O": 66.22, "Ta": 2.7, "Zr": 1.69}, "how_its_cells_were_made": "The learned potential PET-MAD-S 1.6 cooled 6 melts of about 100 atoms (starting temperature 3900 to 4400 K) at 86 to 97 K/ps, with its pressure corrected to DFT's, to 45% of their starting temperature, and then to 300 K in a few ps. VASP, in r²SCAN+rVV10 without spin, then relaxed each glass's atoms and volume at 0 K. Springs kept the hot anions from pairing. So fast a quench leaves more disorder than a real glass has, and the composition may really crystallise or unmix.", "cell": "Number 3 of 6. One cell's values scatter about the glass's.", "atoms_in_the_cell": {"Al": 5, "Hf": 24, "O": 65, "Ta": 3, "Zr": 1}, "structure": {"method": "A learned potential's quench, last relaxed in r²SCAN+rVV10 by our DFT code.", "cubic_cell_side_angstrom": 10.513, "positions_angstrom": {"Al": [[7.75, 3.88, 5.95], [1.31, 3.88, 2.36], [8.81, 1.97, 8.02], [9.94, 8.4, 7.3], [7.11, 5.47, 3.76]], "Hf": [[7.06, 1.61, 3.24], [4.91, 4.24, 5.42], [5.88, 5.96, 8.28], [0.18, 9.86, 10.01], [1.72, 7.53, 2.21], [1.43, 0.67, 6.81], [9.35, 10.46, 5.21], [5.41, 6.95, 1.47], [7.74, 0.74, 0.14], [9.54, 5.56, 1.36], [2.86, 5.06, 0.1], [8.21, 8.92, 2.53], [3.42, 7.04, 4.93], [9.74, 5.55, 8.47], [6.72, 8.34, 5.4], [0.13, 2.79, 4.92], [0.57, 2.44, 10.02], [4.53, 9.57, 3.07], [2.58, 4.15, 7.56], [5.8, 2.2, 8.3], [1.13, 0.2, 2.69], [6.5, 3.89, 0.69], [4.71, 10.34, 10.31], [10.05, 6.13, 4.58]], "O": [[7.97, 6.77, 4.69], [7.53, 10.08, 4.28], [8.83, 5.03, 3.18], [4.55, 0.62, 8.39], [0.76, 0.83, 4.76], [7.82, 2.34, 1.46], [7.72, 7.39, 1.23], [8.85, 1.9, 4.25], [5.73, 1.68, 10.41], [5.09, 0.9, 3.72], [7.42, 2.56, 6.96], [2.51, 9.38, 3.3], [6.49, 5.38, 2.16], [8.56, 8.83, 6.18], [3.19, 5.28, 5.96], [5.62, 7.56, 7.03], [6.14, 10.03, 6.58], [7.42, 1.11, 8.71], [10.04, 7.25, 2.68], [5.3, 5.99, 4.53], [2.72, 7.08, 0.21], [0.39, 9.53, 6.36], [3.93, 8.92, 8.97], [5.51, 2.9, 2.27], [0.71, 4.46, 3.95], [10.12, 6.68, 6.78], [0.88, 8.48, 8.66], [6.27, 8.19, 3.16], [4.72, 5.17, 0.61], [8.93, 9.54, 0.65], [9.74, 6.76, 10.14], [1.32, 5.59, 1.61], [9.42, 4.33, 5.81], [0.71, 1.0, 0.88], [0.08, 3.68, 1.03], [9.06, 9.03, 8.75], [1.29, 5.57, 8.59], [6.09, 4.02, 9.2], [6.61, 9.55, 9.99], [3.21, 0.16, 6.25], [6.78, 3.72, 4.45], [1.48, 6.98, 4.31], [9.76, 3.48, 8.62], [3.7, 7.14, 2.8], [3.59, 0.64, 1.6], [6.54, 4.96, 6.65], [1.34, 0.72, 8.83], [7.91, 6.58, 8.44], [9.8, 1.39, 6.69], [1.48, 2.82, 6.51], [8.2, 4.74, 0.16], [3.02, 7.95, 6.75], [9.89, 9.87, 3.28], [2.35, 3.35, 9.46], [3.73, 3.06, 4.39], [9.53, 1.16, 9.62], [6.96, 0.0, 1.95], [4.71, 8.88, 1.17], [2.95, 3.64, 1.62], [1.09, 9.1, 1.13], [4.62, 8.77, 4.98], [3.81, 5.64, 8.64], [6.04, 7.09, 9.97], [1.56, 2.23, 3.06], [4.36, 3.25, 7.16]], "Ta": [[3.83, 2.26, 2.71], [7.87, 7.96, 9.89], [4.44, 9.51, 7.07]], "Zr": [[2.54, 7.44, 8.67]]}}, "density": {"method": "The volume that VASP's r²SCAN+rVV10 gave after the learned potential's quench.", "known_error": "It was 4% from the measured density (root mean square) in 45 oxide glasses and dense films.", "g_per_cm3": 8.71}, "thermal_conductivity": {"method": "Calculated by the harmonic theory of Allen and Feldman, in r²SCAN+rVV10 without spin, by our plane-wave PAW DFT code. That relaxed the cell's atoms again at its volume, to 0.003 eV/Å, and found its force constants by perturbation theory, at 500 eV and Γ. They were interpolated to 4×4×4 wavevectors, with the long-ranged forces of the Born charges. A mode's diffusivity sums its couplings to the others by the heat flux, and we gave that sum's delta function a Gaussian's standard deviation of 1.2 meV, which is four spacings of the lower half of the modes. The modes have Bose–Einstein statistics, and the structure is frozen at every temperature. Anharmonicity, the long free paths of sound waves, any electrons' heat and a film's interfaces are left out.", "known_error": "It usually reads low, and it failed its check on films. For about 55 bulk oxide glasses at room temperature, it gave a median 0.8 of the measured value, and 0.65 to 1.1 for eight in ten. About a quarter of those were measured as diffusivities, which we multiplied by our own heat capacities. For 19 oxide and nitride films the median was 0.8 too, but that range was 0.5 to 1.6, and it predicted the changes between one laboratory's films no better than assuming none. In–Zn and In–Ga–Zn oxides read 0.45 to 0.75, and no oxide of Hf or Zr could be checked. Other temperatures are nearly unchecked, and the cold values can be much lower still, as Si₃N₄'s was at 100 K.", "at_300_k_w_per_m_k": 0.884, "along_x_y_and_z_at_300_k_w_per_m_k": [0.886, 0.882, 0.882], "by_temperature_w_per_m_k": {"100 K": 0.408, "150 K": 0.577, "200 K": 0.711, "250 K": 0.811, "300 K": 0.884, "400 K": 0.976, "500 K": 1.03, "600 K": 1.06}}, "dielectric_response": {"method": "Perturbation theory in r²SCAN+rVV10 by our DFT code, on a shifted 2×2×2 mesh, with the ions' part from the harmonic modes at Γ. One soft mode can dominate that part in a cell.", "known_error": "These weren't themselves checked against measurements. In 356 oxide cells both constants were a median 2% above those of a method in VASP, whose static constant erred by about 25% against measured oxides. That one was 1.6 to 1.8 times too high for five of nine films with much La or Zr, and only 0.4 to 0.6 of the four highest measured constants, those of Nb₂O₅, SrTa₂O₆, LaLuO₃ and a bismuth borate.", "electronic_dielectric_constant": 4.3, "static_dielectric_constant": 19.2, "mean_born_charges_e": {"Al": 3.02, "Hf": 4.98, "O": -2.41, "Ta": 5.65, "Zr": 5.28}}, "run_times": ["r²SCAN+rVV10 relaxation, perturbation theory with a field and Allen–Feldman sums in our DFT code (98 atoms): 708 s on 16 vCPUs (AMD EPYC)."]}